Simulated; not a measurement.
{"formula": "Cs3RbAg2As2", "space_group": "Pm", "property": "band gap", "method": {"name": "HSE06, without phonons or spin–orbit coupling, but for the values that name the coupling", "program": "dft", "known_error": "In our tests on 80 compounds of Cu or Ag, HSE06 missed the measured gap by 0.35 eV on average, and was usually too narrow."}, "structure": {"cell": {"a": 6.64, "b": 6.289, "c": 6.959, "beta": 106.84}, "sites": [["Cs", "1a", 0, 0, 0], ["Cs", "1a", 0.352, 0, 0.6657], ["Cs", "1b", 0.0766, 0.5, 0.3624], ["Rb", "1b", 0.7303, 0.5, 0.6927], ["Ag", "2c", 0.5393, 0.2489, 0.1854], ["As", "1a", 0.7804, 0, 0.4351], ["As", "1b", 0.3092, 0.5, 0.9301]], "relaxed_in": "r²SCAN+rVV10", "starting_structure": "a calculated one from the Open Quantum Materials Database"}, "values": {"band_gap_eV": 1.61, "gap_type": "direct", "valence_top_at": "Γ", "conduction_bottom_at": "Γ", "least_direct_gap_eV": 1.61, "band_gap_with_spin_orbit_eV": 1.61}, "ground_state": {"method": "r²SCAN+rVV10", "program": "dft", "energy_above_hull_meV_per_atom": 4, "band_gap_eV": 1.22, "magnetic_order": "none"}, "notes_on_the_results": {"notes": ["Spin–orbit coupling doesn't change the gap in r²SCAN on this structure, and so is taken not to change HSE06's."]}, "run_times": {"this_property": ["HSE06 single point with band energies (8 atoms, 64 k-points, bands at 1 k-point): 27 s on 16 vCPUs (Intel Xeon).", "r²SCAN single point, 2 runs (8 atoms): 11 s (36 k-points) and 29 s (150 k-points) on 4 vCPUs (Intel Xeon).", "r²SCAN single point with band energies (8 atoms, 36 k-points, bands at 99 k-points): 16 s on 16 vCPUs (Intel Xeon).", "r²SCAN single point with band energies (8 atoms, 36 k-points, bands at 20 k-points): 15 s on 4 vCPUs (Intel Xeon).", "r²SCAN+SOC single point with band energies (8 atoms, 36 k-points, with a search for the band edges over many further k-points): 58 s on 16 vCPUs (Intel Xeon).", "Together these used 31 vCPU-minutes.", "Of these, the runs added for a study of the band edges with spin–orbit coupling (methods run: r²SCAN, r²SCAN+SOC) used 23 vCPU-minutes.", "A calculation may also rest on runs that weren't added for it."]}}